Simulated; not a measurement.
{"formula": "Ba5ZnIn4", "space_group": "P4/mmm", "property": "Bader charges", "method": {"name": "r²SCAN, with Bader's analysis of the density", "program": "our DFT code", "known_error": "In our tests on over 100 crystals, our DFT code's and VASP's mean charges of an element differed by 0.01 e in the median, and by about 0.3 e at most, in perchlorates, where our DFT code's match a calculation with all the electrons."}, "notes": ["A Bader charge is not an oxidation state: in a salt it's usually smaller, and in an alloy it also counts how the atoms share the space.", "Our own script averages the atoms' charges, and gives any maximum of the density on a bond between two like atoms of a non-metal or metalloid to those atoms.", "Electrons between the atoms, as in an electride, count as an atom's unless the density has a maximum there."], "values": {"mean_charges_e": {"Ba": 1.11, "Zn": -1.03, "In": -1.13}, "mean_basin_volumes_Å3": {"Ba": 31.4, "Zn": 38.5, "In": 45.8}}, "structure": {"cell": {"a": 4.206, "c": 21.389}, "sites": [["Ba", "1a", 0, 0, 0], ["Ba", "2g", 0, 0, 0.2028], ["Ba", "2g", 0, 0, 0.4056], ["Zn", "1d", 0.5, 0.5, 0.5], ["In", "2h", 0.5, 0.5, 0.1011], ["In", "2h", 0.5, 0.5, 0.3043]], "relaxed_in": "r²SCAN", "starting_structure": "a calculated one from the Alexandria database"}, "ground_state": {"method": "r²SCAN", "program": "our DFT code", "energy_above_hull_meV_per_atom": 64, "magnetic_order": "none"}, "run_times": {"this_property": ["Our DFT code, r²SCAN single point with Bader charges (10 atoms, 256 k-points): 35 s on 4 vCPUs (AMD EPYC)."]}}